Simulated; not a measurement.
{"formula": "C18H20N4O4", "space_group": "P1", "property": "spin–orbit splittings at the band edges", "method": {"name": "r²SCAN with spin–orbit coupling", "program": "dft", "known_error": "In our tests on 11 semiconductors with no atom heavier than tellurium, r²SCAN's split-off energies were typically 5% under the measured ones (in Carrier and Wei, arXiv:cond-mat/0403409), while its gaps are usually too narrow, and its spin splittings have had only one test against measurement (Sakano et al., arXiv:1205.3005)."}, "notes": ["The bands, and so the gap, were made self-consistent with spin–orbit coupling, with no atom moved.", "Coordinates of k are in the reciprocal axes of the conventional cell.", "The remaining notes are on the crystal's structure and ground state.", "In a crystal of molecules, the gap in r²SCAN+rVV10 was typically 35 to 45% narrower than by G₀W₀ in our tests."], "structure": {"cell": {"a": 5.161, "b": 7.648, "c": 10.388, "alpha": 81.66, "beta": 81.84, "gamma": 89.24}, "sites": [["C", "1a", 0, 0, 0], ["C", "1a", 0.0248, 0.9344, 0.2693], ["C", "1a", 0.2009, 0.0764, 0.0506], ["C", "1a", 0.2124, 0.0448, 0.1835], ["C", "1a", 0.2349, 0.9502, 0.4686], ["C", "1a", 0.2306, 0.8266, 0.5981], ["C", "1a", 0.3129, 0.5662, 0.0753], ["C", "1a", 0.3722, 0.4313, 0.2994], ["C", "1a", 0.3934, 0.6037, 0.941], ["C", "1a", 0.4684, 0.4633, 0.1559], ["C", "1a", 0.4864, 0.3775, 0.5225], ["C", "1a", 0.4904, 0.5648, 0.557], ["C", "1a", 0.6283, 0.5363, 0.8858], ["C", "1a", 0.6745, 0.2584, 0.5926], ["C", "1a", 0.7032, 0.3946, 0.1003], ["C", "1a", 0.7809, 0.4303, 0.9654], ["C", "1a", 0.8123, 0.8901, 0.0826], ["C", "1a", 0.8248, 0.8577, 0.2148], ["H", "1a", 0.0451, 0.8398, 0.6607], ["H", "1a", 0.095, 0.5792, 0.5648], ["H", "1a", 0.1308, 0.6174, 0.1198], ["H", "1a", 0.2087, 0.0859, 0.4898], ["H", "1a", 0.2731, 0.6861, 0.8795], ["H", "1a", 0.2877, 0.325, 0.5478], ["H", "1a", 0.3456, 0.1602, -0.0149], ["H", "1a", 0.368, 0.1043, 0.2222], ["H", "1a", 0.3892, 0.8625, 0.6485], ["H", "1a", 0.4253, 0.9436, 0.4078], ["H", "1a", 0.6192, 0.2464, 0.6986], ["H", "1a", 0.6935, 0.5675, 0.7812], ["H", "1a", 0.6605, 0.831, 0.0409], ["H", "1a", 0.6712, 0.1262, 0.565], ["H", "1a", 0.6831, 0.7696, 0.279], ["H", "1a", 0.7495, 0.4086, 0.3446], ["H", "1a", 0.8253, 0.3121, 0.1608], ["H", "1a", 0.8734, 0.3104, 0.5666], ["H", "1a", 0.89, 0.8149, 0.453], ["H", "1a", 0.9629, 0.3772, 0.922], ["O", "1a", 0.1368, 0.4403, 0.3426], ["O", "1a", 0.1449, 0.1335, 0.7894], ["O", "1a", 0.7009, 0.6397, 0.5603], ["O", "1a", 0.8008, 0.9632, 0.8221], ["N", "1a", 0.0291, 0.8997, 0.3998], ["N", "1a", 0.2587, 0.6425, 0.5784], ["N", "1a", 0.5557, 0.3923, 0.3801], ["N", "1a", 0.9812, 0.0343, 0.8629]], "relaxed_in": "r²SCAN+rVV10", "starting_structure": "a measured one from the Crystallography Open Database"}, "values": {"r²SCAN_gap_without_the_coupling_eV": 2.24, "r²SCAN_gap_with_the_coupling_eV": 2.24, "valence_top_at": "Γ", "conduction_bottom_at": "zone-boundary point k = (0.5, 0, 0)", "valence_spin_splitting_meV": 0, "valence_spin_splitting_coefficient_α_eV_Å": "under 0.05", "conduction_spin_splitting_meV": 0, "conduction_spin_splitting_coefficient_α_eV_Å": "under 0.05"}, "ground_state": {"method": "r²SCAN+rVV10", "program": "dft", "energy_above_hull_meV_per_atom": 228, "magnetic_order": "none"}, "notes_on_the_results": {"notes": ["Without the coupling, neither edge is a threefold level that lies clear of the other bands, so no split-off energy is given.", "Spins at the valence edge: the band's two branches lie within 1 meV of each other. Near Γ they have no splitting that is linear in k, or one with a coefficient under 0.05 eV Å.", "Spins at the conduction edge: the band's two branches lie within 1 meV of each other. Near the zone-boundary point k = (0.5, 0, 0) they have no splitting that is linear in k, or one with a coefficient under 0.05 eV Å.", "The remaining notes are on the crystal's structure and ground state.", "Its volume ends 6% smaller than in the measured structure from which it began. The calculation leaves out thermal and zero-point expansion."]}, "run_times": {"this_property": ["r²SCAN single point, 2 runs (46 atoms): 9 s (24 k-points) and 20 s (96 k-points) on 16 vCPUs (AMD EPYC).", "r²SCAN single point with band energies, 2 runs (46 atoms, 24 k-points): 10 s (bands at 37 k-points) and 19 s (bands at 107 k-points) on 16 vCPUs (AMD EPYC).", "r²SCAN+SOC single point with band energies (46 atoms, 24 k-points, with a search for the band edges over many further k-points): 1.9 min on 16 vCPUs (AMD EPYC).", "Together these used 46 vCPU-minutes."]}}